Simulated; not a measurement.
{"formula": "HfZrCoCu", "space_group": "F-43m", "property": "magnetocrystalline anisotropy and orbital moments", "method": {"name": "r²SCAN with spin–orbit coupling, by second variation with a local stand-in for r²SCAN's exchange–correlation kernel in the spins' response", "program": "dft", "known_error": "We haven't tested its orbital moments against measurements."}, "notes": ["Orbital moments are means over a site's atoms, within atomic spheres, in second variation, and positive where parallel to the atom's spin.", "The finest k-mesh has 512 points, with 49 empty bands and a smearing of 0.1 eV.", "The remaining notes are on the crystal's structure and ground state.", "r²SCAN puts the magnetic metals Cr, Fe and Co too low in energy beside many of their compounds, so one that has been made can seem unstable, most of all where that element is among its competing phases.", "r²SCAN can give a metal moments that are too large, or that the real one lacks, and can choose the wrong order."], "values": {"anisotropy_constant_MJ_per_m3": null, "spin_magnetisation_T": 0.07, "orbital_moments_μB": {"spins along a": {"Hf": -0.006, "Zr": -0.026, "Co": 0.07, "Cu": 0.006}}}, "structure": {"cell": {"a": 6.435}, "sites": [["Hf", "4a", 0, 0, 0], ["Zr", "4b", 0.5, 0.5, 0.5], ["Co", "4c", 0.25, 0.25, 0.25], ["Cu", "4d", 0.75, 0.75, 0.75]], "relaxed_in": "r²SCAN", "starting_structure": "a calculated one from the Alexandria database"}, "ground_state": {"method": "r²SCAN", "program": "dft", "energy_above_hull_meV_per_atom": 72, "magnetic_order": "ferromagnetic"}, "notes_on_the_results": {"notes": ["Spin–orbit coupling is added to the collinear state by second variation. In r²SCAN the spin moments within atomic spheres are Hf −0.24, Zr −0.28, Co 1.53, Cu −0.07 μB.", "The crystal and its order are cubic, so to second order in the coupling no direction is favoured. The fourth-order constant that is left isn't calculated. In a metal it is usually some hundredths of a MJ/m³, but can be much more where an atom has a large orbital moment."]}, "run_times": {"this_property": ["r²SCAN single point with force-theorem magnetic anisotropy (4 atoms, 8×8×8 k-mesh, spin-polarised): 50 s on 4 vCPUs (Intel Xeon)."]}}